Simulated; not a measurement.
{"step": "SiCl2I2* → SiClI2* + Cl*", "face": "Mo₅Si₃(110)", "about": "Part of a network of reactions for the thermal atomic layer deposition of Mo5Si3 on itself. The slab was cut from the crystal at rev-vdW-DF2's lattice (a = 9.661, c = 4.905 Å), and is 6.8 Å thick, with its lowest 39% of atoms held and Si outermost. In rev-vdW-DF2 it had the lowest surface energy of 18 endings of 3 low-index faces that aren't polar, each in its smallest cell, at chemical potentials midway between those of the film's equilibria with its two neighbouring solids. In rev-vdW-DF2's tests of this slab with Cl, CO and an adatom, a finer k-mesh than the energies' moved an energy of adsorption by up to 0.01 eV (0.7%), a wider cell (where the site was the same) by 0.010 eV (0.5%), and more held layers by 0.11 eV (5.8%), where the percentages are of those energies' mean size.", "method": "Plane-wave PAW DFT in our DFT code. rev-vdW-DF2 made the structures and vibrations, from starts that learned potentials proposed, and r²SCAN+rVV10, optB88-vdW and RPBE are single points on those structures. optB88-vdW is close kin to rev-vdW-DF2, so their agreement shows little, and RPBE has no dispersion, so it binds large fragments too weakly. A star marks what is adsorbed. Each fragment is alone in its cell on a clean face, where a film that grows is crowded and rough. Energies are electronic, with no zero-point energy unless they say so. The slab is Mo30Si24, with its lowest 21 atoms held, in a cell of 1.01 nm² by 25 Å, with a dipole correction. Its k-mesh is 2×2 shifted for structures and 3×3 for energies, which are extrapolated from a Gaussian smearing of 0.2 eV. Each energy had a search for lower electronic states. rev-vdW-DF2's also tested for a magnet, and the other methods have spin only where it found one. Wavenumbers are with the slab held still, so by the reduced mass the stretch of a bond to one of its atoms is too low, by up to about half where that atom is much the lighter. Reactants and products are each at their lowest found, and apart, from runs that aren't among those timed here. For a metal complex that any cycle doses, a whole silane, H2, O2, O3 and N2O, that is only among the forms in which it lands from the gas. Free molecules and solids were relaxed in rev-vdW-DF2 too, in cells and meshes of their own, and each method has one cutoff for them and the slab. Atoms count as bonded within 1.22 times the sum of their covalent radii plus 0.1 Å, and hollows of different stacking aren't told apart.", "search": "The learned potential PET-MAD began 18 scans and 40 guesses with the bonds half made, and refined the lowest. Another learned potential climbed from 32 copies of the lowest tops. DFT tried 3 of the lowest paths, and a lower one may exist. Moves between sites and conformers are taken to be faster than the step. One calculator jumped between all these structures, which is the likely cause of any warning on its trajectory's energy.", "known_errors": ["Against 15 barriers of small molecules on Ru, Rh, Ir and NiAl, derived from measurements (three are those of functionals that match molecular beams, one of them RPBE), the mean absolute error was 0.41 eV (46% of the mean size) in rev-vdW-DF2, 0.50 (55%) in r²SCAN+rVV10, 0.35 (39%) in optB88-vdW and 0.16 (18%) in RPBE. On average rev-vdW-DF2 put the 7 from the gas 0.56 eV (77%) too low, the 5 splittings on the surface 0.29 eV (31%) too low and the 3 recombinations 0.28 eV (22%) too high. In rev-vdW-DF2, 29 differences between them of over 0.2 eV (0.87 on average) were 58% off, and 86% had the right sign. So rev-vdW-DF2 missed our pass mark (0.2 eV and 25%, with differences under 50% off and 85% right in sign). RPBE met it. Trends between faces are barely tested. No measured case had a halogen, a precursor or a large ligand, or was on Mo or a silicide.", "A random 162 steps were searched again on PET-MAD alone, about three times as hard and from another seed. In rev-vdW-DF2 its top was over 0.1 eV lower (about 14% of a typical barrier) in 24, and that much higher in 11. Only 10 of the lower ones were converged saddles that lead to the products, and those were at most 0.5 eV lower.", "As a test of the program alone, VASP made r²SCAN+rVV10 single points on the same structures for 1099 steps of smaller fragments without spin. Its barriers differed from our DFT code's by a mean 0.004 eV (0.6% of their mean size), and by at most 0.03."], "outcome": "The top is a saddle that was converged on DFT's forces, with a negative curvature along its mode. DFT relaxations from its two sides gave the structures before and after it. Those could stop at 0.05 eV/Å, so either may be a shelf and no true minimum. It's the highest point of a path of several stages, not all of which DFT followed. The reactants are still whole on both sides of this saddle, so it only changes how they're bound. A further search went on from there towards the products, and its top lies 1.01 eV lower in rev-vdW-DF2.", "top_above_the_reactants_eV": {"rev-vdW-DF2": 0.02, "r²SCAN+rVV10": 0.08, "optB88-vdW": 0.02, "RPBE": 0.07, "range": "0.06 eV, of values near zero (0.06 eV without RPBE)"}, "top_above_the_free_molecule_eV": {"rev-vdW-DF2": -0.76, "r²SCAN+rVV10": -0.67, "optB88-vdW": -0.81, "RPBE": 0.46, "range": "1.27 eV, 188% of their mean size (0.14 eV without RPBE)", "signs": "differ, but only by RPBE's"}, "reaction_energy_eV": {"rev-vdW-DF2": -1.81, "r²SCAN+rVV10": -1.67, "optB88-vdW": -1.72, "RPBE": -0.98, "range": "0.83 eV, 54% of their mean size (0.14 eV without RPBE)", "signs": "agree"}, "rates": {"about": "By transition-state theory, at kT/h over the highest in free energy of the top and the two sides, with no tunnelling, diffusion or count of equivalent paths. Where two fragments meet, a constant is per site, and is to be multiplied by both coverages. The adsorbate's atoms vibrate harmonically on a rigid slab, with imaginary modes and those under 50 cm⁻¹ raised to that, which understates the entropy of what is loosely bound.", "°C": [200, 300, 400], "forward": {"rev-vdW-DF2_zero_point_change_to_the_top_eV": -0.01, "rev-vdW-DF2_prefactor_over_the_top_at_300_°C_per_s": "2.9e+12", "log10_rate_constant_per_s": {"rev-vdW-DF2": [12.4, 12.4, 12.4], "r²SCAN+rVV10": [11.7, 11.9, 12.0], "optB88-vdW": [12.4, 12.4, 12.4], "RPBE": [11.8, 11.9, 12.0], "range": [0.7, 0.5, 0.4], "range_without_RPBE": [0.7, 0.5, 0.4]}}, "backward": {"rev-vdW-DF2_zero_point_change_to_the_top_eV": 0.01, "rev-vdW-DF2_prefactor_over_the_top_at_300_°C_per_s": "1.4e+13", "log10_rate_constant_per_s": {"rev-vdW-DF2": [-6.4, -3.0, -0.6], "r²SCAN+rVV10": [-5.5, -2.3, 0.0], "optB88-vdW": [-5.4, -2.2, 0.1], "RPBE": [1.9, 3.8, 5.2], "range": [8.3, 6.8, 5.8], "range_without_RPBE": [1.0, 0.8, 0.7]}}, "from_the_gas": {"about": "Of an ideal gas that is trapped at every collision, and then either leaves or takes this step, on 15 sites a nm².", "collisions_per_site_and_s_at_10_Pa": [4300.0, 3900.0, 3600.0], "log10_chance_per_collision": {"rev-vdW-DF2": [0.0, 0.0, 0.0], "r²SCAN+rVV10": [0.0, 0.0, -0.2], "optB88-vdW": [0.0, 0.0, 0.0], "RPBE": [-10.0, -8.9, -8.2], "range": [10.0, 8.9, 8.2], "range_without_RPBE": [0.0, 0.0, 0.2]}}}, "in_rev-vdW-DF2": {"apart": {"SiCl2I2*": "I to 2 Mo", "Cl*": "Cl to 2 Mo", "SiClI2*": "Si to 1 Si; I to 2 Mo (×2)"}, "along_the_path": {"before": {"eV_against_the_top_on_the_structures_mesh": -0.01, "parting_Cl1–Si2_Å": 2.06, "bonded": "I to 2 Mo"}, "top": {"eV_against_the_top_on_the_structures_mesh": 0.0, "parting_Cl1–Si2_Å": 2.07, "bonded": "I to 2 Mo"}, "after": {"eV_against_the_top_on_the_structures_mesh": -1.63, "parting_Cl1–Si2_Å": 2.12, "bonded": "Si to 1 Si; I to 2 Mo (×2)"}}, "at_the_top": {"bonds_to_the_slab_Å": {"I5–Mo(s)": [2.83, 2.85]}, "own_bonds_Å": {"Cl1–Si2": 2.07, "Si2–Cl3": 2.07, "Si2–I4": 2.52, "Si2–I5": 2.7}, "bader_charge_e": -0.18, "bader_charges_e": {"Cl1": -0.71, "Si2": 1.77, "Cl3": -0.71, "I4": -0.29, "I5": -0.24}, "work_function_eV": {"clean": 4.92, "with_it": 4.63}, "d_band_centre_of_the_bonded_atoms_when_clean_eV": -0.32, "largest_move_of_a_slab_atom_Å": 0.14, "wavenumbers_cm-1": "19i 12 23 27 55 57 71 87 95 108 110 187 303 488 531", "structure_Å": "Cl1 0.00 0.00 5.00; Si2 1.16 0.65 3.41; Cl3 2.31 2.25 4.04; I4 2.50 -1.09 2.17; I5 -0.51 1.71 1.57; Mo(s) 0.71 2.41 -0.88; Mo(s) -1.15 0.41 -0.89"}}, "notes": ["SiCl2I2* is taken as it lands from the gas, with no full bond from its Si to the slab. A form with one may be much lower, and may be the one in which it lands on another face.", "In RPBE the reactant lies above the free molecule at this structure, so that method's rates here mean little."], "run_times": ["a search for a fragment's poses with the learned potential PET-MAD (59 atoms): 1,050 s on 16 vCPUs (Intel Xeon).", "a search for a step's saddles with the learned potential PET-MAD, 2 runs (59 atoms): 710 to 1,288 s each on 16 vCPUs (AMD EPYC, Intel Xeon).", "rev-vdW-DF2 search for a saddle and its ends in our DFT code, with the learned potential PET-MAD choosing the steps, 3 runs (59 atoms): 307 to 622 s each on 16 vCPUs (AMD EPYC, Intel Xeon).", "rev-vdW-DF2 relaxation of a slab in our DFT code (54 atoms): 20 s on 16 vCPUs (AMD EPYC).", "rev-vdW-DF2 single point on a slab in our DFT code, with a search for lower electronic states, 3 runs (54 to 59 atoms): 17 to 284 s each on 16 vCPUs (AMD EPYC, Intel Xeon).", "r²SCAN+rVV10 single point on a slab in our DFT code, with a search for lower electronic states, 2 runs (54 to 59 atoms): 51 to 85 s each on 16 vCPUs (AMD EPYC).", "optB88-vdW single point on a slab in our DFT code, with a search for lower electronic states, 2 runs (54 to 59 atoms): 41 to 101 s each on 16 vCPUs (Intel Xeon).", "RPBE single point on a slab in our DFT code, with a search for lower electronic states, 2 runs (54 to 59 atoms): 41 to 48 s each on 16 vCPUs (Intel Xeon).", "searches for saddles and their ends with a learned potential, and not DFT (59 atoms): 24 s on one shared H100.", "rev-vdW-DF2 force constants of an adsorbate by finite differences in our DFT code (59 atoms): 467 s on 16 vCPUs (Intel Xeon)."]}